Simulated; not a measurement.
{"formula": "BaCrN2", "space_group": "Cmce", "property": "altermagnetism and spin splitting", "method": {"name": "r²SCAN", "program": "dft", "known_error": "Its classing of a given order agreed with a second analysis for all 137 antiferromagnets in our tests, so it is as sure as the calculated order and structure."}, "notes": ["In the calculated order, spins are opposed in all of the Cr–Cr pairs at 2.46 Å and in none at 3.39 Å. The real crystal's pattern can be another.", "The remaining notes are on the crystal's structure and ground state.", "r²SCAN can give a metal moments that are too large, or that the real one lacks, and can choose the wrong order."], "caution": "The crystal's structure or ground state is in some doubt; see the notes after the results.", "structure": {"cell": {"a": 5.81, "b": 11.467, "c": 7.795}, "sites": [["Ba", "8f", 0, 0.1619, 0.067], ["Cr", "8f", 0, 0.0525, 0.6374], ["N", "8e", 0.25, 0.4007, 0.25], ["N", "8f", 0, 0.107, 0.4127]], "relaxed_in": "r²SCAN", "starting_structure": "a calculated one from the Materials Project"}, "values": {"is_altermagnet": false, "largest_spin_moment_within_a_sphere_μB": 1.03}, "ground_state": {"method": "r²SCAN", "program": "dft", "energy_above_hull_meV_per_atom": 29, "magnetic_order": "antiferromagnetic"}, "notes_on_the_results": {"notes": ["It isn't an altermagnet, since a translation takes one spin's atoms to the other's, which makes the two spins' bands the same at every k-point. None of the orders that were searched is one.", "The remaining notes are on the crystal's structure and ground state.", "The ground state's bands, in r²SCAN, touch or overlap only slightly, and that functional can close a real gap."]}}